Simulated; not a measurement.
{"formula": "La3Ag8Al3", "space_group": "C2/m", "property": "Bader charges", "method": {"name": "r²SCAN, with Bader's analysis of the density", "program": "our DFT code", "known_error": "In our tests on over 100 crystals, our DFT code's and VASP's mean charges of an element differed by 0.01 e in the median, and by about 0.3 e at most, in perchlorates, where our DFT code's match a calculation with all the electrons."}, "notes": ["Sites are numbered by element in the order of the structure's list, and are given only where an element's atoms differ by 0.05 e or more.", "A Bader charge is not an oxidation state: in a salt it's usually smaller, and in an alloy it also counts how the atoms share the space.", "Our own script averages the atoms' charges, and gives any maximum of the density on a bond between two like atoms of a non-metal or metalloid to those atoms.", "Electrons between the atoms, as in an electride, count as an atom's unless the density has a maximum there."], "structure": {"cell": {"a": 16.558, "b": 4.672, "c": 9.343, "beta": 123.47}, "sites": [["La", "2a", 0, 0, 0], ["La", "4i", 0.2977, 0, 0.2896], ["Ag", "4i", 0.1253, 0, 0.8376], ["Ag", "4i", 0.1375, 0, 0.4226], ["Ag", "4i", 0.3436, 0, 0.9725], ["Ag", "4i", 0.4944, 0, 0.6732], ["Al", "2c", 0, 0, 0.5], ["Al", "4i", 0.3351, 0, 0.6825]], "relaxed_in": "r²SCAN", "starting_structure": "a calculated one from the Alexandria database"}, "values": {"mean_charges_e": {"La": 1.51, "Ag": -0.86, "Al": 0.77}, "charges_of_unlike_sites_e": {"La1": 1.55, "La2": 1.49, "Ag1": -0.69, "Ag2": -1.25, "Ag3": -0.85, "Ag4": -0.64, "Al1": 0.88, "Al2": 0.72}, "mean_basin_volumes_Å3": {"La": 22.8, "Ag": 23.7, "Al": 14.4}}, "ground_state": {"method": "r²SCAN", "program": "our DFT code", "energy_above_hull_meV_per_atom": 30, "magnetic_order": "none"}, "run_times": {"this_property": ["Our DFT code, r²SCAN single point with Bader charges (14 atoms, 288 k-points): 21 s on 16 vCPUs (AMD EPYC)."]}}